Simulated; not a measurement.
{"formula": "ZrRu3C", "space_group": "Pm-3m", "property": "shifts of the vibrations at Γ with pressure", "method": {"name": "harmonic modes at Γ, from force constants by perturbation theory in r²SCAN, in cells with 2% less and more volume, with the shape and atoms relaxed", "program": "The DFT code, with our own scripts for the modes and their slopes", "known_error": "In our only test on a metal, Sb, the slope was nearly twice the measured one, while in 14 insulators without moments, half of 62 measured slopes, all under 10 cm⁻¹ per GPa, were met within 0.4."}, "notes": ["A Grüneisen parameter is −d ln ν/d ln V, and a slope is that times the frequency over the bulk modulus, both at zero pressure and 0 K.", "In our tests, two codes' Grüneisen parameters differed by up to 0.15 for lines above 170 cm⁻¹, and mostly by up to 0.4 for those from 90 to 150, and none under 90 was compared. For a line near 90 cm⁻¹ that pressure softens fast, they were −5.9 and −4.4.", "In our tests on 20 non-magnetic metals in r²SCAN, 1.5 times the k-points along each axis changed the highest line's Grüneisen parameter by 3% or less in 18, and by 10 and 14% in the other two.", "The k-points can move a metal's low modes far: in our tests a denser mesh raised one by half in one metal, and made a large imaginary one real in another."], "caution": "Some of these results are doubtful; see the notes after them.", "structure": {"cell": {"a": 4.072}, "sites": [["Zr", "1a", 0, 0, 0], ["Ru", "3c", 0, 0.5, 0.5], ["C", "1b", 0.5, 0.5, 0.5]], "relaxed_in": "r²SCAN", "starting_structure": "a calculated one from the Materials Project"}, "values": {"highest_mode_slope_cm-1_per_GPa": 5.1, "highest_mode_gruneisen_parameter": 2.77, "least_gruneisen_parameter_of_modes_from_50_cm-1": 1.6, "modes": [{"frequency_cm-1": 157, "symmetry": "T1u", "allowed_in": "infrared", "gruneisen_parameter": 2.6, "slope_cm-1_per_GPa": 1.5, "kinetic_energy_and_motion": "Ru 76%, Zr 18%"}, {"frequency_cm-1": 162, "symmetry": "T2u", "allowed_in": "neither Raman nor infrared", "gruneisen_parameter": 1.9, "slope_cm-1_per_GPa": 1.1, "kinetic_energy_and_motion": "Ru 100%"}, {"frequency_cm-1": 167, "symmetry": "T1u", "allowed_in": "infrared", "gruneisen_parameter": 1.6, "slope_cm-1_per_GPa": 1.0, "kinetic_energy_and_motion": "Zr 60%, Ru 36%"}, {"frequency_cm-1": 503, "symmetry": "T1u", "allowed_in": "infrared", "gruneisen_parameter": 2.77, "slope_cm-1_per_GPa": 5.1, "kinetic_energy_and_motion": "C 86%; stretches Ru–C"}], "bulk_modulus_GPa": 276}, "ground_state": {"method": "r²SCAN", "program": "dft", "energy_above_hull_meV_per_atom": 30, "magnetic_order": "none"}, "notes_on_the_results": {"notes": ["If it's really a metal, free electrons largely hide the infrared lines.", "A separate calculation of its harmonic spectrum, by frozen waves, found no imaginary mode at its own wavevectors."]}, "run_times": {"this_property": ["r²SCAN relaxation in a fixed cell, 3 runs (5 atoms, 1,372 k-points, 1 step): 11 to 12 s each on 4 vCPUs (Intel Xeon), summing to 34 s.", "r²SCAN DFPT Γ-point phonons with their ground state, 3 runs (5 atoms, 1,372 k-points): 60 s to 2.6 min each on 16 vCPUs, summing to 4.8 min.", "Together these used 79 vCPU-minutes."]}}